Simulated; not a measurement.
{"formula": "NaTi2(AsO4)3", "space_group": "R-3c", "property": "infrared spectrum", "method": {"name": "r²SCAN, from the harmonic vibrations at Γ and the Born charges", "program": "dft", "known_error": "In our tests of r²SCAN on 200 measured infrared and Raman lines of 41 crystals, half of the frequencies were within 1.6% and nine in ten within 7%, soft ones worst, but no intensity was compared with a measurement."}, "notes": ["By symmetry, the optical modes are 8A1g + 17Eg, seen in Raman spectra alone; 9A2u + 18Eu, seen in infrared spectra alone; and 9A1u + 9A2g, seen in neither.", "Only a few kinds of bond are examined in naming a mode's motion, so it may also stretch others.", "The lines are at their harmonic, transverse frequencies, and a negative one is imaginary. Stability away from Γ wasn't calculated. Intensities are areas, averaged over directions and for a mole of the formula as it's written. A relative one has the largest as 100, and is null where symmetry forbids the line. Brackets give the direction of the field that is absorbed. Only the main shares of the kinetic energy are given.", "The remaining notes are on the crystal's structure and ground state.", "In a wide-gap oxide of Ti, V, Nb, Ta, Mo or W, the gap in r²SCAN is typically 0 to 15% below the measured edge of absorption, by our tests."], "caution": "Some of these results are doubtful; see the notes after them.", "values": {"infrared_active_lines": 27, "strongest_line_cm-1": 792, "its_intensity_km_per_mol": 6013, "total_intensity_km_per_mol": 24081, "highest_polar_longitudinal_frequency_cm-1": 1041, "lines": [{"frequency_cm-1": -21, "symmetry": "A2g", "relative_intensity": null, "raman_active": false, "kinetic_energy": "O 100%", "motion": "turns AsO₄ groups"}, {"frequency_cm-1": 43, "symmetry": "Eg", "relative_intensity": null, "raman_active": true, "kinetic_energy": "O 85%", "motion": "turns AsO₄ groups"}, {"frequency_cm-1": 70, "symmetry": "Eu (⊥ c)", "relative_intensity": 0, "raman_active": false, "kinetic_energy": "O 73%, As 27%"}, {"frequency_cm-1": 115, "symmetry": "Eu (⊥ c)", "relative_intensity": 0, "raman_active": false, "kinetic_energy": "Na 69%"}, {"frequency_cm-1": 119, "symmetry": "A2u (∥ c)", "relative_intensity": 0, "raman_active": false, "kinetic_energy": "O 81%, As 19%", "motion": "turns AsO₄ groups"}, {"frequency_cm-1": 127, "symmetry": "Eg", "relative_intensity": null, "raman_active": true, "kinetic_energy": "O 35%, As 33%, Ti 32%"}, {"frequency_cm-1": 128, "symmetry": "Eu (⊥ c)", "relative_intensity": 2, "raman_active": false, "kinetic_energy": "Na 90%"}, {"frequency_cm-1": 133, "symmetry": "Eg", "relative_intensity": null, "raman_active": true, "kinetic_energy": "O 62%, As 35%", "motion": "shifts AsO₄ groups"}, {"frequency_cm-1": 135, "symmetry": "A1u", "relative_intensity": null, "raman_active": false, "kinetic_energy": "O 80%", "motion": "turns AsO₄ groups"}, {"frequency_cm-1": 136, "symmetry": "A2g", "relative_intensity": null, "raman_active": false, "kinetic_energy": "As 52%, O 28%, Ti 20%", "motion": "shifts AsO₄ groups"}, {"frequency_cm-1": 138, "symmetry": "A1g", "relative_intensity": null, "raman_active": true, "kinetic_energy": "O 88%", "motion": "turns AsO₄ groups"}, {"frequency_cm-1": 144, "symmetry": "A2u (∥ c)", "relative_intensity": 0, "raman_active": false, "kinetic_energy": "O 78%, As 21%"}, {"frequency_cm-1": 150, "symmetry": "A1g", "relative_intensity": null, "raman_active": true, "kinetic_energy": "As 51%, O 26%, Ti 23%", "motion": "shifts AsO₄ groups"}, {"frequency_cm-1": 151, "symmetry": "Eg", "relative_intensity": null, "raman_active": true, "kinetic_energy": "O 45%, As 35%, Ti 21%"}, {"frequency_cm-1": 153, "symmetry": "Eu (⊥ c)", "relative_intensity": 5, "raman_active": false, "kinetic_energy": "O 28%, Ti 28%, Na 23%"}, {"frequency_cm-1": 177, "symmetry": "A2g", "relative_intensity": null, "raman_active": false, "kinetic_energy": "O 58%, As 34%", "motion": "shifts AsO₄ groups"}, {"frequency_cm-1": 184, "symmetry": "A1u", "relative_intensity": null, "raman_active": false, "kinetic_energy": "O 57%, As 17%, Na 16%"}, {"frequency_cm-1": 201, "symmetry": "Eg", "relative_intensity": null, "raman_active": true, "kinetic_energy": "O 75%, As 24%", "motion": "turns AsO₄ groups"}, {"frequency_cm-1": 207, "symmetry": "Eu (⊥ c)", "relative_intensity": 1, "raman_active": false, "kinetic_energy": "O 81%", "motion": "turns AsO₄ groups"}, {"frequency_cm-1": 221, "symmetry": "Eu (⊥ c)", "relative_intensity": 16, "raman_active": false, "kinetic_energy": "O 64%, As 27%"}, {"frequency_cm-1": 238, "symmetry": "A2u (∥ c)", "relative_intensity": 1, "raman_active": false, "kinetic_energy": "Na 79%"}, {"frequency_cm-1": 240, "symmetry": "Eg", "relative_intensity": null, "raman_active": true, "kinetic_energy": "O 88%"}, {"frequency_cm-1": 242, "symmetry": "A1u", "relative_intensity": null, "raman_active": false, "kinetic_energy": "Na 52%, O 35%"}, {"frequency_cm-1": 248, "symmetry": "A1g", "relative_intensity": null, "raman_active": true, "kinetic_energy": "O 81%, Ti 18%", "motion": "bends AsO₄ groups"}, {"frequency_cm-1": 248, "symmetry": "A2u (∥ c)", "relative_intensity": 31, "raman_active": false, "kinetic_energy": "O 52%, Ti 31%, As 17%", "motion": "bends AsO₄ groups"}, {"frequency_cm-1": 265, "symmetry": "Eu (⊥ c)", "relative_intensity": 11, "raman_active": false, "kinetic_energy": "O 95%", "motion": "turns AsO₄ groups"}, {"frequency_cm-1": 267, "symmetry": "Eu (⊥ c)", "relative_intensity": 42, "raman_active": false, "kinetic_energy": "O 70%, As 16%"}, {"frequency_cm-1": 268, "symmetry": "A2g", "relative_intensity": null, "raman_active": false, "kinetic_energy": "O 48%, Ti 42%"}, {"frequency_cm-1": 280, "symmetry": "Eg", "relative_intensity": null, "raman_active": true, "kinetic_energy": "O 70%, As 18%"}, {"frequency_cm-1": 294, "symmetry": "Eu (⊥ c)", "relative_intensity": 6, "raman_active": false, "kinetic_energy": "O 83%"}, {"frequency_cm-1": 303, "symmetry": "Eu (⊥ c)", "relative_intensity": 18, "raman_active": false, "kinetic_energy": "O 68%, Ti 29%"}, {"frequency_cm-1": 303, "symmetry": "A2u (∥ c)", "relative_intensity": 8, "raman_active": false, "kinetic_energy": "O 86%", "motion": "turns AsO₄ groups"}, {"frequency_cm-1": 305, "symmetry": "Eg", "relative_intensity": null, "raman_active": true, "kinetic_energy": "O 71%, As 17%"}, {"frequency_cm-1": 318, "symmetry": "A1u", "relative_intensity": null, "raman_active": false, "kinetic_energy": "O 54%, Na 25%, Ti 21%"}, {"frequency_cm-1": 325, "symmetry": "A2g", "relative_intensity": null, "raman_active": false, "kinetic_energy": "O 72%, As 24%"}, {"frequency_cm-1": 338, "symmetry": "Eu (⊥ c)", "relative_intensity": 0, "raman_active": false, "kinetic_energy": "O 64%, As 30%", "motion": "bends AsO₄ groups"}, {"frequency_cm-1": 344, "symmetry": "Eg", "relative_intensity": null, "raman_active": true, "kinetic_energy": "O 65%, Ti 23%", "motion": "bends AsO₄ groups"}, {"frequency_cm-1": 349, "symmetry": "A1g", "relative_intensity": null, "raman_active": true, "kinetic_energy": "O 74%", "motion": "bends AsO₄ groups"}, {"frequency_cm-1": 352, "symmetry": "A1u", "relative_intensity": null, "raman_active": false, "kinetic_energy": "O 55%, As 40%"}, {"frequency_cm-1": 366, "symmetry": "A2g", "relative_intensity": null, "raman_active": false, "kinetic_energy": "O 60%, As 34%", "motion": "bends AsO₄ groups"}, {"frequency_cm-1": 370, "symmetry": "A1g", "relative_intensity": null, "raman_active": true, "kinetic_energy": "O 97%", "motion": "bends AsO₄ groups"}, {"frequency_cm-1": 376, "symmetry": "Eu (⊥ c)", "relative_intensity": 9, "raman_active": false, "kinetic_energy": "O 69%, Ti 22%", "motion": "bends AsO₄ groups"}, {"frequency_cm-1": 378, "symmetry": "Eg", "relative_intensity": null, "raman_active": true, "kinetic_energy": "O 70%, As 16%", "motion": "bends AsO₄ groups"}, {"frequency_cm-1": 397, "symmetry": "Eg", "relative_intensity": null, "raman_active": true, "kinetic_energy": "O 89%", "motion": "bends AsO₄ groups"}, {"frequency_cm-1": 398, "symmetry": "A1u", "relative_intensity": null, "raman_active": false, "kinetic_energy": "O 88%", "motion": "bends AsO₄ groups"}, {"frequency_cm-1": 401, "symmetry": "A2u (∥ c)", "relative_intensity": 18, "raman_active": false, "kinetic_energy": "Ti 45%, As 26%, O 25%", "motion": "stretches Ti–O"}, {"frequency_cm-1": 413, "symmetry": "Eu (⊥ c)", "relative_intensity": 8, "raman_active": false, "kinetic_energy": "O 42%, As 30%, Ti 28%"}, {"frequency_cm-1": 446, "symmetry": "A2u (∥ c)", "relative_intensity": 10, "raman_active": false, "kinetic_energy": "O 56%, As 41%", "motion": "bends AsO₄ groups"}, {"frequency_cm-1": 447, "symmetry": "Eg", "relative_intensity": null, "raman_active": true, "kinetic_energy": "O 43%, Ti 40%, As 17%"}, {"frequency_cm-1": 453, "symmetry": "A1u", "relative_intensity": null, "raman_active": false, "kinetic_energy": "Ti 52%, O 47%"}, {"frequency_cm-1": 459, "symmetry": "A1g", "relative_intensity": null, "raman_active": true, "kinetic_energy": "O 48%, Ti 35%, As 17%", "motion": "stretches Ti–O"}, {"frequency_cm-1": 480, "symmetry": "Eg", "relative_intensity": null, "raman_active": true, "kinetic_energy": "O 53%, As 27%, Ti 20%", "motion": "bends AsO₄ groups"}, {"frequency_cm-1": 514, "symmetry": "Eu (⊥ c)", "relative_intensity": 0, "raman_active": false, "kinetic_energy": "O 57%, As 23%, Ti 20%", "motion": "bends AsO₄ groups"}, {"frequency_cm-1": 540, "symmetry": "A2g", "relative_intensity": null, "raman_active": false, "kinetic_energy": "O 61%, Ti 20%, As 19%", "motion": "bends AsO₄ groups"}, {"frequency_cm-1": 791, "symmetry": "Eg", "relative_intensity": null, "raman_active": true, "kinetic_energy": "O 83%, As 16%", "motion": "stretches As–O antisymmetrically"}, {"frequency_cm-1": 792, "symmetry": "Eu (⊥ c)", "relative_intensity": 100, "raman_active": false, "kinetic_energy": "O 83%, As 16%", "motion": "stretches As–O antisymmetrically"}, {"frequency_cm-1": 814, "symmetry": "Eg", "relative_intensity": null, "raman_active": true, "kinetic_energy": "O 86%", "motion": "stretches As–O antisymmetrically"}, {"frequency_cm-1": 816, "symmetry": "Eu (⊥ c)", "relative_intensity": 28, "raman_active": false, "kinetic_energy": "O 87%", "motion": "stretches As–O antisymmetrically"}, {"frequency_cm-1": 820, "symmetry": "A2u (∥ c)", "relative_intensity": 51, "raman_active": false, "kinetic_energy": "O 86%", "motion": "stretches As–O antisymmetrically"}, {"frequency_cm-1": 821, "symmetry": "Eu (⊥ c)", "relative_intensity": 25, "raman_active": false, "kinetic_energy": "O 83%, As 17%", "motion": "stretches As–O antisymmetrically"}, {"frequency_cm-1": 823, "symmetry": "Eg", "relative_intensity": null, "raman_active": true, "kinetic_energy": "O 84%, As 16%", "motion": "stretches As–O antisymmetrically"}, {"frequency_cm-1": 827, "symmetry": "A1g", "relative_intensity": null, "raman_active": true, "kinetic_energy": "O 84%, As 15%", "motion": "stretches As–O antisymmetrically"}, {"frequency_cm-1": 845, "symmetry": "A2g", "relative_intensity": null, "raman_active": false, "kinetic_energy": "O 85%, As 15%", "motion": "stretches As–O antisymmetrically"}, {"frequency_cm-1": 939, "symmetry": "Eu (⊥ c)", "relative_intensity": 4, "raman_active": false, "kinetic_energy": "O 99%", "motion": "stretches As–O symmetrically"}, {"frequency_cm-1": 947, "symmetry": "Eg", "relative_intensity": null, "raman_active": true, "kinetic_energy": "O 97%", "motion": "stretches As–O symmetrically"}, {"frequency_cm-1": 950, "symmetry": "A1u", "relative_intensity": null, "raman_active": false, "kinetic_energy": "O 95%", "motion": "stretches As–O symmetrically"}, {"frequency_cm-1": 979, "symmetry": "A1g", "relative_intensity": null, "raman_active": true, "kinetic_energy": "O 100%", "motion": "stretches As–O symmetrically"}, {"frequency_cm-1": 1009, "symmetry": "A2g", "relative_intensity": null, "raman_active": false, "kinetic_energy": "O 87%", "motion": "stretches As–O antisymmetrically"}, {"frequency_cm-1": 1014, "symmetry": "A2u (∥ c)", "relative_intensity": 6, "raman_active": false, "kinetic_energy": "O 88%", "motion": "stretches As–O antisymmetrically"}, {"frequency_cm-1": 1016, "symmetry": "A1u", "relative_intensity": null, "raman_active": false, "kinetic_energy": "O 88%", "motion": "stretches As–O antisymmetrically"}]}, "structure": {"cell": {"a": 8.889, "c": 22.172}, "sites": [["Na", "6b", 0, 0, 0], ["Ti", "12c", 0, 0, 0.1422], ["As", "18e", 0.2872, 0, 0.25], ["O", "36f", 0.0191, 0.1899, 0.1879], ["O", "36f", 0.0274, 0.1826, 0.9156]], "relaxed_in": "r²SCAN", "starting_structure": "a calculated one from the Materials Project"}, "ground_state": {"method": "r²SCAN", "program": "dft", "energy_above_hull_meV_per_atom": 0, "magnetic_order": "none"}, "notes_on_the_results": {"notes": ["The Born charges, as means over directions and each element's atoms, are 1.17 for Na, 6.27 for Ti, 4.49 for As and −2.27 for O. A line's dipole needn't follow from the mean Born charges, since their principal values run from 3.44 to 5.07 for As and from −4.51 to −1.05 for O.", "The lowest vibration at Γ, at 21i cm⁻¹, is too near zero to tell whether the crystal would distort."]}, "run_times": {"this_property": ["r²SCAN DFPT Γ-point phonons, permittivity and Born charges with their ground state (36 atoms, 25 k-points, further k-points of its own for the field's response): 2.5 min on 16 vCPUs (Intel Xeon)."]}}